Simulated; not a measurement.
{"formula": "RaV12S16", "space_group": "Cm", "property": "electric field gradients and quadrupole couplings", "method": {"name": "r²SCAN", "program": "dft", "known_error": "In our tests on 74 crystals, none a known magnet or with a U, 83 quadrupole couplings lay typically 10% from the measured ones, but small ones can be far off, and in four salts with nearly degenerate d orbitals Fe's Mössbauer splittings were mostly 1.6 to 3 times too large."}, "notes": ["The gradients are for atoms at rest. Vzz is the tensor's principal value of largest size. A coupling is the size of eQVzz/h, for the isotope's tabulated quadrupole moment Q (Stone, IAEA, INDC(NDS)-0833, 2021). A site's number counts its element's sites in the structure's order.", "We haven't compared a gradient at Ra with measurement, so the known error doesn't cover it.", "The values leave out spin–orbit coupling.", "The remaining notes are on the crystal's structure and ground state.", "Nearly all the compounds of Ra from which the hull is built are copies of like elements' compounds, so a missing competing phase is likelier than usual.", "A non-collinear magnetic order, of which none was calculated, may be lower.", "r²SCAN can choose the wrong magnetic order, or give one to a crystal that really has none."], "caution": "Some of these results are doubtful; see the notes after them.", "values": {"sites": {"Ra": {"Vzz_1e21_V_per_m2": 29.0, "asymmetry": 0.04}, "V1": {"Vzz_1e21_V_per_m2": -3.52, "asymmetry": 0.41, "Vzz_axis": "towards a neighbouring S", "isotope": "51V", "quadrupole_coupling_size_MHz": 4.43, "highest_NQR_line_MHz": 0.932}, "V2": {"Vzz_1e21_V_per_m2": -3.4, "asymmetry": 0.68, "Vzz_axis": "towards a neighbouring S", "isotope": "51V", "quadrupole_coupling_size_MHz": 4.28, "highest_NQR_line_MHz": 0.872}, "V3": {"Vzz_1e21_V_per_m2": -3.67, "asymmetry": 0.27, "Vzz_axis": "towards a neighbouring S", "isotope": "51V", "quadrupole_coupling_size_MHz": 4.61, "highest_NQR_line_MHz": 0.982}, "V4": {"Vzz_1e21_V_per_m2": -3.22, "asymmetry": 0.51, "Vzz_axis": "towards a neighbouring S", "isotope": "51V", "quadrupole_coupling_size_MHz": 4.05, "highest_NQR_line_MHz": 0.844}, "V5": {"Vzz_1e21_V_per_m2": -3.68, "asymmetry": 0.59, "Vzz_axis": "towards a neighbouring S", "isotope": "51V", "quadrupole_coupling_size_MHz": 4.63, "highest_NQR_line_MHz": 0.957}, "V6": {"Vzz_1e21_V_per_m2": -3.46, "asymmetry": 0.36, "Vzz_axis": "towards a neighbouring S", "isotope": "51V", "quadrupole_coupling_size_MHz": 4.35, "highest_NQR_line_MHz": 0.919}, "V7": {"Vzz_1e21_V_per_m2": -3.61, "asymmetry": 0.59, "Vzz_axis": "towards a neighbouring S", "isotope": "51V", "quadrupole_coupling_size_MHz": 4.54, "highest_NQR_line_MHz": 0.937}, "V8": {"Vzz_1e21_V_per_m2": -3.62, "asymmetry": 0.6, "Vzz_axis": "towards a neighbouring S", "isotope": "51V", "quadrupole_coupling_size_MHz": 4.55, "highest_NQR_line_MHz": 0.937}, "V9": {"Vzz_1e21_V_per_m2": -4.5, "asymmetry": 0.3, "Vzz_axis": "towards a neighbouring S", "isotope": "51V", "quadrupole_coupling_size_MHz": 5.65, "highest_NQR_line_MHz": 1.2}, "S1": {"Vzz_1e21_V_per_m2": -2.15, "asymmetry": 0.77, "isotope": "33S", "quadrupole_coupling_size_MHz": 3.61, "highest_NQR_line_MHz": 1.97}, "S2": {"Vzz_1e21_V_per_m2": -1.99, "asymmetry": 0.83, "isotope": "33S", "quadrupole_coupling_size_MHz": 3.34, "highest_NQR_line_MHz": 1.85}, "S3": {"Vzz_1e21_V_per_m2": -2.07, "asymmetry": 0.52, "isotope": "33S", "quadrupole_coupling_size_MHz": 3.47, "highest_NQR_line_MHz": 1.81}, "S4": {"Vzz_1e21_V_per_m2": 3.12, "asymmetry": 0.17, "isotope": "33S", "quadrupole_coupling_size_MHz": 5.24, "highest_NQR_line_MHz": 2.63}, "S5": {"Vzz_1e21_V_per_m2": -2.13, "asymmetry": 0.74, "isotope": "33S", "quadrupole_coupling_size_MHz": 3.58, "highest_NQR_line_MHz": 1.95}, "S6": {"Vzz_1e21_V_per_m2": -2.03, "asymmetry": 0.78, "isotope": "33S", "quadrupole_coupling_size_MHz": 3.4, "highest_NQR_line_MHz": 1.87}, "S7": {"Vzz_1e21_V_per_m2": -2.02, "asymmetry": 0.83, "isotope": "33S", "quadrupole_coupling_size_MHz": 3.39, "highest_NQR_line_MHz": 1.88}, "S8": {"Vzz_1e21_V_per_m2": 3.09, "asymmetry": 0.28, "isotope": "33S", "quadrupole_coupling_size_MHz": 5.19, "highest_NQR_line_MHz": 2.63}, "S9": {"Vzz_1e21_V_per_m2": 3.11, "asymmetry": 0.16, "isotope": "33S", "quadrupole_coupling_size_MHz": 5.22, "highest_NQR_line_MHz": 2.62}, "S10": {"Vzz_1e21_V_per_m2": -2.53, "asymmetry": 0.62, "isotope": "33S", "quadrupole_coupling_size_MHz": 4.24, "highest_NQR_line_MHz": 2.25}, "S11": {"Vzz_1e21_V_per_m2": -2.38, "asymmetry": 0.71, "isotope": "33S", "quadrupole_coupling_size_MHz": 3.99, "highest_NQR_line_MHz": 2.16}, "S12": {"Vzz_1e21_V_per_m2": -2.65, "asymmetry": 0.77, "isotope": "33S", "quadrupole_coupling_size_MHz": 4.45, "highest_NQR_line_MHz": 2.44}}}, "structure": {"cell": {"a": 18.804, "b": 6.922, "c": 9.377, "beta": 120.22}, "sites": [["Ra", "2a", -0.0019, 0, -0.0005], ["V", "2a", 0.0671, 0, 0.4867], ["V", "2a", 0.1787, 0, 0.8725], ["V", "2a", 0.2608, 0, 0.6463], ["V", "2a", 0.5659, 0, 0.4846], ["V", "2a", 0.6743, 0, 0.8699], ["V", "2a", 0.7565, 0, 0.6372], ["V", "4b", 0.2433, 0.2546, 0.3566], ["V", "4b", 0.3203, 0.2468, 0.1307], ["V", "4b", 0.4376, 0.2495, 0.51], ["S", "2a", 0.0246, 0, 0.6874], ["S", "2a", 0.1575, 0, 0.3606], ["S", "2a", 0.3215, 0, 0.9534], ["S", "2a", 0.3337, 0, 0.3356], ["S", "2a", 0.5232, 0, 0.6879], ["S", "2a", 0.6532, 0, 0.3517], ["S", "2a", 0.8171, 0, 0.951], ["S", "2a", 0.8343, 0, 0.3337], ["S", "4b", 0.168, 0.2503, 0.6674], ["S", "4b", 0.1751, 0.2494, 0.0468], ["S", "4b", 0.3485, 0.2517, 0.6468], ["S", "4b", 0.4774, 0.2502, 0.3031]], "relaxed_in": "r²SCAN", "starting_structure": "a guess, made by putting other elements into another crystal's structure, with its cell estimated from like compounds, by learned potentials and a fit to DFT's volumes"}, "ground_state": {"method": "r²SCAN", "program": "dft", "energy_above_hull_meV_per_atom": 0, "magnetic_order": "antiferromagnetic"}, "notes_on_the_results": {"notes": ["By Löwdin's projections, V3's d orbitals hold 3.77 electrons, and dxy + dx²−y² − (dxz + dyz)/2 − dz² is −0.29, with z along the axis of Vzz; V5's d orbitals hold 3.77 electrons, and dxy + dx²−y² − (dxz + dyz)/2 − dz² is −0.31, with z along the axis of Vzz; V9's d orbitals hold 3.78 electrons, and dxy + dx²−y² − (dxz + dyz)/2 − dz² is −0.31, with z along the axis of Vzz. These counts move charge from anions to cations, so they compare only between sites with like neighbours, and to about 0.03 electron. A positive imbalance makes Vzz more positive, but uneven p orbitals, which aren't counted, often outweigh it.", "The gradients are those of the magnetic state, whose order, uneven filling of the orbitals or slight distortion can give a site a gradient or an asymmetry that the structure's symmetry forbids. Where it makes a site's atoms differ, the largest is given. Vzz runs from −3.61 to −3.45 at V7, from −3.62 to −3.49 at V8, from −4.50 to −3.89 at V9, from −2.53 to −2.19 at S10, from −2.38 to −2.18 at S11 and from −2.65 to −2.04 at S12. An NQR line leaves out the hyperfine field of that order, which would split it.", "Where the asymmetry is near 1, Vzz's sign and axis say little.", "The remaining notes are on the crystal's structure and ground state.", "In its magnetic order, a distortion shifts atoms by up to 0.05 Å, which is averaged out in the structure that is given.", "Without a U, the gap in r²SCAN of a compound with moments on an open d shell can be several times too narrow."]}, "run_times": {"this_property": ["r²SCAN single point with electric field gradients (58 atoms, 40 k-points, spin-polarised): 13 min on 16 vCPUs (Intel Xeon).", "r²SCAN single point (58 atoms, 40 k-points, spin-polarised): 12 min on 16 vCPUs (Intel Xeon).", "Together these used 6.6 vCPU-hours."]}}